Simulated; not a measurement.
{"formula": "NaCu2NbS4", "space_group": "Ama2", "property": "relaxed structure and formation energy", "method": {"name": "r²SCAN", "program": "dft", "known_error": "On compounds other than oxides and halides in our tests, it missed measured formation enthalpies by 0.06 eV per atom and volumes by 1.6% on average. Its competing phases and elements may have used any of our builds. Put on one zero, their energies agreed within 0.13 meV per atom in nine of ten, but about one magnetic run in fifty ended in another state."}, "notes": ["A learned potential took the relaxation's first steps, and DFT finished it. No distortion of lower symmetry was looked for, except any that an order of spins or orbitals brings, so the crystal may be unstable against one.", "The hull is built from a list of measured and predicted phases of these elements, in the same method. Most of those were relaxed by a learned potential and then loosely by DFT, which in a few left the potential's cell as it was.", "In our tests the cohesive energies of 22 transition metals missed by 0.4 eV per atom on average, and a compound carries its elements' errors in proportion.", "A label such as Cu1 counts that element's sites, in the structure's order.", "The formation energy is relative to bcc Na, fcc Cu, bcc Nb and orthorhombic S₈.", "Our list of phases has no other structure of this formula, so none was compared.", "The relaxed crystal is itself among the listed phases, one from the Materials Project.", "r²SCAN puts Cu's and Ag's filled d levels too high, so such a compound's gap is typically 0.6 to 1.1 eV too narrow, and can close."], "caution": "Some of these results are doubtful; see the notes after them.", "values": {"formation_energy_eV_per_atom": -0.894, "energy_above_hull_meV_per_atom": 24, "cohesive_energy_eV_per_atom": 4.28, "band_gap_eV": 1.92, "gap_is_direct": false, "least_direct_gap_eV": 1.94, "density_g_per_cm3": 3.22, "volume_Å3_per_atom": 23.93, "magnetic_order": "none", "dimensions_of_bonding": 3, "is_polar": true, "nearest_neighbours_Å": {"Nb–S": 2.27, "Cu–S": 2.3, "Na–S": 2.82}, "neighbours": {"Na": "4 S (1 at 2.82, 2 at 2.87 and 1 at 3.35 Å) [NaS₄, all to one side, with angles of 76, 84, 89 and 159°; 2 more S at 3.97 Å]", "Cu1 and Cu2": "4 S at 2.30 to 2.33 Å and 2 Nb at 2.76 to 2.79 Å [CuS₄ tetrahedron, angles 106 to 113°]", "Nb": "4 S (1 at 2.27, 2 at 2.31 and 1 at 2.34 Å) and 4 Cu (1 at 2.76, 2 at 2.77 and 1 at 2.79 Å) [NbS₄ tetrahedron, angles 106 to 115°]", "S1": "1 Nb at 2.27 Å, 1 Cu at 2.32 Å (Nb–S–Cu 74°) and 1 Na at 2.82 Å", "S2": "3 Cu at 2.33 Å, 1 Nb at 2.34 Å and 1 Na at 3.35 Å", "S3": "2 Cu at 2.30 and 2.32 Å, 1 Nb at 2.31 Å and 1 Na at 2.87 Å"}, "shortest_distances_of_other_pairs_Å": {"Na–Cu": 3.69, "Cu–Cu": 3.76, "Na–Nb": 3.94}, "lowest_mixture_of_other_formulas": [{"formula": "Cu3NbS4", "space_group": "P-43m", "share_of_atoms": 0.667, "formation_energy_eV_per_atom": -0.715, "structure_is_from": "the Materials Project"}, {"formula": "Na3NbS4", "space_group": "Fdd2", "share_of_atoms": 0.333, "formation_energy_eV_per_atom": -1.324, "structure_is_from": "the Materials Project"}], "energy_above_that_mixture_meV_per_atom": 24}, "measured": ["Measured: volume 23.40 Å³/atom (150 K, diffraction).", "Measured: volume 23.76 Å³/atom (293 K, diffraction)."], "structure": {"cell": {"a": 7.526, "b": 18.361, "c": 5.542}, "sites": [["Na", "4b", 0.25, 0.171, 0], ["Cu", "4a", 0, 0, 0.0813], ["Cu", "4b", 0.25, 0.3971, 0.0673], ["Nb", "4b", 0.25, 0.3896, 0.5653], ["S", "4b", 0.25, 0.2936, 0.3066], ["S", "4b", 0.25, 0.4958, 0.3324], ["S", "8c", 0.0045, 0.3962, 0.8142]], "relaxed_in": "r²SCAN", "before_relaxation": {"source": "a calculated one from the Materials Project", "space_group": "Ama2", "cell": {"a": 7.673, "b": 18.514, "c": 5.595}, "sites": [["Na", "4b", 0.25, 0.1697, 0], ["Cu", "4a", 0, 0, 0.0716], ["Cu", "4b", 0.25, 0.3959, 0.0579], ["Nb", "4b", 0.25, 0.39, 0.5556], ["S", "4b", 0.25, 0.2939, 0.2995], ["S", "4b", 0.25, 0.4959, 0.3243], ["S", "8c", 0.0074, 0.396, 0.804]]}}, "notes_on_the_results": {"notes": ["In a separate calculation of its elastic constants at 0 K, a strain lowered the structure's energy, so it came out mechanically unstable. These values are for it undistorted.", "Through its 4 S, Na shares edges with 2 Cu, and corners with 4 Cu and 4 Nb. Through its 4 S, Cu1 shares edges with 2 Na and 2 Nb, and corners with 6 Cu (Cu–S–Cu 107 to 113°). Through its 4 S, Cu2 shares edges with 2 Nb, and corners with 4 Na and 4 Cu (Cu–S–Cu 110 to 113°). Through its 4 S, Nb shares edges with 4 Cu, and corners with 4 Na.", "No moments survive from a start with parallel spins.", "The band gap is indirect, from the zone-boundary point k = (0, 1, 0) to a point near k = (0, 0, 0.49). The least direct gap lies at the zone-boundary point k = (0, 0.5, 0.5). Here k is in the reciprocal axes of the conventional cell."]}, "run_times": {"relaxation_and_ground_state": ["The learned potential PET-MAD, first guess at the structure, which DFT may not use (16 atoms): 13 s on 4 vCPUs (AMD EPYC).", "r²SCAN single point, 2 runs (16 atoms): 29 s (24 k-points, spin-polarised) and 37 s (135 k-points) on 4 vCPUs (AMD EPYC).", "r²SCAN relaxation (16 atoms, 24 k-points, 5 steps): 27 s on 4 vCPUs (AMD EPYC).", "r²SCAN single point with band energies (16 atoms, 24 k-points, bands at 51 k-points): 16 s on 16 vCPUs (AMD EPYC).", "r²SCAN single point with band energies (16 atoms, 24 k-points, bands at 18 k-points): 23 s on 4 vCPUs (AMD EPYC).", "Together these used 13 vCPU-minutes."]}}